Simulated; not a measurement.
{"formula": "La3(SeO3)4F", "space_group": "P6_3mc", "property": "refractive index and optical absorption", "method": {"name": "r²SCAN by independent particles, moved to HSE06's gap, without excitons, local fields, phonons or spin–orbit coupling", "program": "dft", "known_error": "In our tests on 54 crystals with direct gaps over 1.2 eV, it missed the refractive index measured below the gap by 3% on average, while Abbe numbers were about a quarter too high, and absorption near the edge was often only half the measured."}, "notes": ["r²SCAN misplaces the f levels of La, so the transitions from or to them are unreliable.", "The remaining notes are on the crystal's structure and ground state.", "The gap in r²SCAN is typically 20 to 30% too narrow, by our tests."], "structure": {"cell": {"a": 10.752, "c": 7.313}, "sites": [["La", "6c", 0.4638, 0.5362, 0], ["Se", "2b", "1/3", "2/3", 0.4265], ["Se", "6c", 0.1567, 0.8433, 0.7675], ["O", "6c", 0.1818, 0.8182, 0.9912], ["O", "6c", 0.4157, 0.5843, 0.3222], ["O", "12d", 0.0841, 0.414, 0.6974], ["F", "2b", "1/3", "2/3", 0.9572]], "relaxed_in": "r²SCAN", "starting_structure": "a guess, made by putting other elements into another crystal's structure, and relaxing or resizing it with learned potentials"}, "values": {"refractive_index_at_long_wavelengths": 1.75, "electronic_permittivity": 3.06, "refractive_index_at_589_nm": 1.78, "birefringence_at_long_wavelengths": 0.001, "birefringence_at_589_nm": 0.0, "abbe_number": 41, "onset_of_direct_absorption_at_1_per_μm_eV": 5.85, "onset_above_band_gap_eV": 0.19, "onset_of_direct_absorption_at_10_per_μm_eV": 6.05, "direct_absorption_at_589_nm_per_μm": 0, "efficiency_of_an_ideal_solar_cell_0.5_μm_thick_by_direct_absorption_percent": 0.0}, "ground_state": {"method": "r²SCAN", "program": "dft", "energy_above_hull_meV_per_atom": 0, "magnetic_order": "none"}, "notes_on_the_results": {"notes": ["Every transition is moved up by 1.00 eV, which makes the least direct gap 5.79 eV, as in HSE06. The band gap in HSE06 is 5.66 eV, and without phonons nothing is absorbed between the two.", "The transition across r²SCAN's least direct gap, at Γ, is forbidden or nearly so: its Kane energy 2|p|²/m is under 0.01 eV. The first transition at that point whose mean Kane energy is 1 eV or more lies 0.30 eV higher.", "The polarisations' onsets lie close together: their spread, from where one reaches 1 per μm to where all do, is 0.03 eV.", "Up to 13 eV, the mean ε₂, smoothed by 0.1 eV, has 5 peaks, of which the lowest in energy and the most prominent are 2.5 at 6.7 eV, 4.0 at 7.6 eV, 4.3 at 10.8 eV and 3.6 at 12.0 eV.", "The onsets share the error of HSE06's gap. In our tests on crystals other than halides to which it gave 4 to 6 eV, HSE06 missed 14 measured band gaps by 0.4 eV on average, nearly always too narrow, and 28 edges of absorption by as much, either way."]}, "run_times": {"this_property": ["HSE06 single point with band energies (40 atoms, 12 k-points, bands at 5 k-points): 1.9 min on 16 vCPUs (AMD EPYC).", "r²SCAN single point with independent-particle optics (40 atoms, 36 k-points, 392 bands, k·p interpolation between the k-points): 5.1 min on 4 vCPUs (AMD EPYC).", "r²SCAN single point with independent-particle optics (40 atoms, 36 k-points, 1 k-point for the optics, 158 empty bands): 2.9 min on 4 vCPUs (AMD EPYC).", "Together these used 62 vCPU-minutes."]}}